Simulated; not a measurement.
{"material": "amorphous Fe₅₇B₂₅Nb₁₈", "nominal_atomic_percent": {"B": 25.0, "Fe": 57.0, "Nb": 18.0}, "how_its_cells_were_made": "The learned potential PET-OMat-S 1.0 cooled 4 melts of about 100 atoms (starting temperature 2700 to 3700 K) at 75 to 100 K/ps, with its pressure corrected to DFT's, to 45% of their starting temperature, and then to 300 K in a few ps. VASP, in r²SCAN at one k-point, with collinear spin from a ferromagnetic start, then relaxed each glass's atoms and volume at 0 K. So fast a quench leaves more disorder than a real glass has, and the composition may really crystallise or unmix.", "cell": "Number 3 of 4. One cell's values scatter about the glass's.", "atoms_in_the_cell": {"B": 24, "Fe": 56, "Nb": 18}, "structure": {"method": "A learned potential's quench, relaxed in r²SCAN by VASP.", "cubic_cell_side_angstrom": 10.38, "positions_angstrom": {"B": [[2.15, 7.95, 4.09], [8.55, 2.29, 0.8], [8.25, 5.15, 6.76], [8.4, 1.89, 6.56], [3.86, 1.46, 10.3], [9.58, 2.74, 3.78], [5.5, 4.48, 7.48], [0.22, 4.21, 3.56], [4.8, 1.12, 4.81], [8.27, 0.07, 6.47], [3.8, 4.83, 0.72], [7.53, 4.55, 5.12], [0.87, 4.18, 0.36], [8.1, 2.73, 4.77], [4.06, 0.11, 3.48], [3.86, 4.18, 4.13], [6.77, 5.56, 3.99], [0.66, 7.45, 0.33], [1.3, 0.53, 4.53], [7.33, 9.51, 0.02], [1.14, 2.72, 7.74], [0.87, 10.24, 6.06], [2.86, 3.14, 7.6], [0.98, 0.34, 9.71]], "Fe": [[1.59, 7.26, 8.56], [2.0, 1.59, 6.27], [10.25, 3.01, 1.8], [9.52, 4.14, 5.37], [10.26, 0.6, 2.81], [8.01, 2.28, 9.13], [6.53, 7.79, 9.35], [0.47, 9.04, 4.37], [9.52, 3.57, 7.65], [5.27, 5.19, 5.44], [6.04, 7.39, 4.22], [6.85, 1.1, 5.25], [5.52, 9.56, 4.58], [4.5, 2.88, 1.36], [4.32, 0.79, 6.99], [8.1, 1.68, 2.79], [2.51, 1.37, 8.76], [1.89, 9.67, 7.85], [7.4, 4.71, 8.69], [5.89, 6.47, 7.46], [2.13, 9.88, 2.85], [8.11, 6.63, 5.29], [5.91, 0.8, 2.84], [9.4, 0.45, 0.22], [3.2, 6.19, 4.21], [6.76, 3.52, 0.82], [3.85, 8.3, 7.95], [7.39, 5.97, 0.53], [4.31, 7.5, 5.77], [6.73, 1.09, 0.52], [8.23, 9.78, 1.91], [0.0, 8.92, 9.31], [3.97, 8.33, 3.05], [8.11, 9.69, 8.63], [3.43, 2.12, 3.64], [9.07, 4.16, 0.0], [9.68, 1.06, 5.12], [6.99, 3.35, 6.65], [1.81, 7.34, 6.16], [1.16, 4.53, 8.6], [6.76, 1.01, 7.64], [4.14, 0.18, 1.46], [9.96, 6.12, 9.47], [1.14, 2.38, 3.92], [0.26, 2.44, 9.72], [10.29, 8.54, 2.07], [2.01, 5.89, 0.13], [4.4, 2.99, 6.04], [10.23, 5.87, 1.57], [8.3, 6.92, 8.01], [8.06, 7.1, 2.74], [8.74, 7.96, 0.28], [2.86, 3.48, 9.94], [2.0, 7.21, 2.14], [5.33, 4.95, 9.77], [10.31, 5.92, 6.89]], "Nb": [[2.23, 4.42, 2.38], [3.42, 5.49, 7.69], [6.5, 8.87, 6.74], [1.87, 1.61, 1.17], [1.9, 4.16, 5.55], [5.15, 5.59, 2.38], [3.07, 9.65, 5.4], [5.96, 3.2, 3.81], [5.14, 10.03, 9.38], [6.03, 8.62, 1.66], [8.34, 4.5, 2.8], [5.08, 2.66, 8.75], [2.39, 9.14, 0.18], [0.24, 6.44, 4.15], [9.74, 8.57, 6.65], [10.11, 0.87, 7.81], [8.11, 9.33, 4.27], [4.23, 7.06, 10.29]]}}, "density": {"method": "The volume that VASP's r²SCAN gave after the learned potential's quench.", "known_error": "Against 31 measured amorphous metals it was 3% high on average, and its root-mean-square error in a change was 9%.", "g_per_cm3": 7.51}}